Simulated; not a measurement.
{"formula": "LiNpCl5", "space_group": "C2/c", "property": "Bader charges", "method": {"name": "r²SCAN+U (U = 1 eV on Np), with Bader's analysis of the density", "program": "our DFT code", "known_error": "In our tests on over 100 crystals, our DFT code's and VASP's mean charges of an element differed by 0.01 e in the median, and by about 0.3 e at most, in perchlorates, where our DFT code's match a calculation with all the electrons."}, "notes": ["A Bader charge is not an oxidation state: in a salt it's usually smaller, and in an alloy it also counts how the atoms share the space.", "Our own script averages the atoms' charges, and gives any maximum of the density on a bond between two like atoms of a non-metal or metalloid to those atoms.", "The values leave out spin–orbit coupling.", "The remaining notes are on the crystal's structure and ground state.", "The ground state's moments on neptunium are the spins alone, without the orbital moments that spin–orbit coupling brings. The real moments on neptunium, and their order, may be quite different, or they may vanish.", "r²SCAN+U can choose the wrong magnetic order, or give one to a crystal that really has none."], "caution": "The crystal's structure or ground state is in some doubt; see the notes after the results.", "values": {"mean_charges_e": {"Li": 0.91, "Np": 2.38, "Cl": -0.66}, "mean_basin_volumes_Å3": {"Li": 3.8, "Np": 18.6, "Cl": 35.6}}, "structure": {"cell": {"a": 10.262, "b": 9.534, "c": 10.038, "beta": 118.67}, "sites": [["Li", "4e", 0, 0.1393, 0.25], ["Np", "4c", 0.25, 0.25, 0], ["Cl", "4e", 0, 0.6671, 0.25], ["Cl", "8f", 0.1227, 0.2987, 0.163], ["Cl", "8f", 0.1655, -0.0088, 0.9657]], "relaxed_in": "r²SCAN+U (U = 1 eV on Np)", "starting_structure": "a calculated one from the Alexandria database"}, "ground_state": {"method": "r²SCAN+U", "program": "our DFT code", "energy_above_hull_meV_per_atom": 20, "magnetic_order": "ferromagnetic", "kind_of_order_is_decided_in_this_method": false}, "notes_on_the_results": {"notes": ["The basins leave out 7% of the cell, where the density is under 0.001 electrons per bohr³.", "The remaining notes are on the crystal's structure and ground state.", "The magnetic order is undecided, since the lowest states are too close to rank with confidence.", "The gap depends on the order: in r²SCAN+U and on the same k-points, another state, with opposed spins and no net moment, has a gap that is 0.10 eV wider."]}, "run_times": {"this_property": ["Our DFT code, r²SCAN+U single point with Bader charges (14 atoms, 96 k-points, spin-polarised): 55 s on 16 vCPUs (Intel Xeon)."]}}